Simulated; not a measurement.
{"formula": "C10H10Cl6CoN2", "space_group": "P-1", "property": "Bader charges", "method": {"name": "r²SCAN+rVV10, with Bader's analysis of the density", "program": "our DFT code", "known_error": "In our tests on over 100 crystals, our DFT code's and VASP's mean charges of an element differed by 0.01 e in the median, and by about 0.3 e at most, in perchlorates, where our DFT code's match a calculation with all the electrons."}, "notes": ["Sites are numbered by element in the order of the structure's list, and are given only where an element's atoms differ by 0.05 e or more.", "A Bader charge is not an oxidation state: in a salt it's usually smaller, and in an alloy it also counts how the atoms share the space.", "Our own script averages the atoms' charges, and gives any maximum of the density on a bond between two like atoms of a non-metal or metalloid to those atoms.", "The remaining notes are on the crystal's structure and ground state.", "Without a U, the gap in r²SCAN+rVV10 of a compound with moments on an open d shell can be several times too narrow.", "r²SCAN+rVV10 can choose the wrong magnetic order, or give one to a crystal that really has none."], "caution": "The crystal's structure or ground state is in some doubt; see the notes after the results.", "structure": {"cell": {"a": 6.677, "b": 8.076, "c": 14.606, "alpha": 91.11, "beta": 93.08, "gamma": 99.84}, "sites": [["N", "2i", 0.094, 0.1144, 0.392], ["N", "2i", 0.2441, 0.524, 0.861], ["H", "2i", 0.0462, 0.5436, 0.0926], ["H", "2i", 0.1275, 0.6222, 0.4336], ["H", "2i", 0.1441, 0.8641, 0.7008], ["H", "2i", 0.1511, 0.0392, 0.346], ["H", "2i", 0.1926, 0.2651, 0.606], ["H", "2i", 0.214, 0.9838, 0.908], ["H", "2i", 0.252, 0.3998, 0.8488], ["H", "2i", 0.3306, 0.0952, 0.4858], ["H", "2i", 0.4699, 0.4043, 0.1869], ["H", "2i", 0.5189, 0.9047, 0.8406], ["Co", "2i", 0.2863, 0.7434, 0.2406], ["C", "2i", 0.0621, 0.6955, 0.4836], ["C", "2i", 0.0631, 0.7266, 0.9142], ["C", "2i", 0.0763, 0.8278, 0.633], ["C", "2i", 0.0746, 0.5603, 0.8957], ["C", "2i", 0.1159, 0.2428, 0.5386], ["C", "2i", 0.1556, 0.7285, 0.5709], ["C", "2i", 0.1938, 0.1481, 0.4742], ["C", "2i", 0.2228, 0.853, 0.8947], ["C", "2i", 0.393, 0.8086, 0.8569], ["C", "2i", 0.4022, 0.641, 0.8412], ["Cl", "2i", 0.0098, 0.156, 0.7803], ["Cl", "2i", 0.1515, 0.2282, 0.0383], ["Cl", "2i", 0.2208, 0.4792, 0.2922], ["Cl", "2i", 0.366, 0.644, 0.6042], ["Cl", "2i", 0.4362, 0.7367, 0.1065], ["Cl", "2i", 0.467, 0.9164, 0.3495]], "relaxed_in": "r²SCAN+rVV10", "starting_structure": "a measured one from the Crystallography Open Database"}, "values": {"mean_charges_e": {"N": -1.35, "H": 0.23, "Co": 1.15, "C": 0.24, "Cl": -0.53}, "charges_of_unlike_sites_e": {"H1": 0.16, "H2": 0.16, "H3": 0.16, "H4": 0.51, "H5": 0.14, "H6": 0.15, "H7": 0.51, "H8": 0.17, "H9": 0.18, "H10": 0.13, "C1": 0.01, "C2": 0.12, "C3": 0.57, "C4": 0.55, "C5": 0.03, "C6": 0.12, "C7": 0.47, "C8": 0.04, "C9": 0.04, "C10": 0.48, "Cl1": -0.7, "Cl2": -0.19, "Cl3": -0.69, "Cl4": -0.18, "Cl5": -0.7, "Cl6": -0.7}, "mean_basin_volumes_Å3": {"N": 13.2, "H": 4.9, "Co": 12.4, "C": 9.9, "Cl": 32.2}}, "ground_state": {"method": "r²SCAN+rVV10", "program": "our DFT code", "energy_above_hull_meV_per_atom": 207, "magnetic_order": "ferromagnetic", "kind_of_order_is_decided_in_this_method": false}, "notes_on_the_results": {"notes": ["The remaining notes are on the crystal's structure and ground state.", "The magnetic order is undecided, since the lowest states are too close to rank with confidence."]}, "run_times": {"this_property": ["Our DFT code, r²SCAN+rVV10 single point with Bader charges (58 atoms, 60 k-points, spin-polarised): 3.7 min on 16 vCPUs (Intel Xeon)."]}}